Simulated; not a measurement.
{"title": "On bare monoclinic HfO₂(-111), BCl₃ converts the oxide: one Hf atom leaves with Cl ligands, and the rest of the reagent stays", "sort": "conversion", "process": "A model of a step in thermal atomic layer etching. Materials and reagents are varied systematically, so this pair needn't be a known or workable etch.", "surface": "bare monoclinic HfO₂(-111). The reacting atom is one of the top Hf atoms, chosen for its low coordination. It starts with 6 O as neighbours.", "notation": "Each energy is that of its equation's right side less the left, so it's negative where energy is released. What isn't in square brackets is a gas.", "series": [{"series": "On oxides, BCl₃ converts the oxide: a metal atom leaves with Cl ligands, and the rest of the reagent stays", "what_changes": "the surface", "here": "bare monoclinic HfO₂(-111)"}, {"series": "On bare monoclinic HfO₂(-111), a reagent converts the oxide: one Hf atom leaves with Cl ligands, and the rest of the reagent stays", "what_changes": "the reagent", "here": "BCl₃"}, {"series": "On bare monoclinic HfO₂(-111), MCl₃ converts the oxide: one Hf atom leaves with Cl ligands, and the rest of the reagent stays", "what_changes": "the central atom M", "here": "B"}], "method": {"slab": "The slab was cut from the bulk crystal, with 3 trilayers, of which the lowest is held. Its back is bare and relaxed. For this record DFT relaxed all but the 36 held atoms of the slab's 108 (Hf₃₆O₇₂), in a periodic cell of 11.87 by 12.09 Å at 114° (1.31 nm²) that is 27.5 Å high.", "dft": "Plane-wave PAW DFT in our DFT code, with a cutoff of 570 eV (around which the plane waves fade out), the Γ point alone, Gaussian smearing of 0.02 eV and a dipole correction. Each gas is one molecule in a box, at the same cutoff. Structures were converged on r²SCAN+rVV10's own forces, to 0.03 eV/Å unless a doubt says otherwise, by our optimiser, in which a learned potential only chooses the next point. Each energy is then a single point with a search for lower electronic states, magnetic ones included. The values in HSE06-D3(BJ), rev-vdW-DF2, RPBE and ωB97M-V are such single points on r²SCAN+rVV10's structures, and not those methods' own minima or saddles. RPBE has no dispersion term, so can put a state that dispersion binds, as it does a large adsorbed molecule, far too high.", "search": "Each changed surface was searched with the potential PET-MAD-S 1.6, learned from r²SCAN without spin, with D3(BJ) added, in 576 relaxations from random starts, short hot dynamics, ligands placed anew and hops of anions. Only forms in which every ligand is whole and bonded to some metal atom or the new centre, and no other metal atom has moved by over 1.6 Å, were counted. Those counts include a deeper search, from new starts and with more moves of anions, for the surface with 2 B in place of its Hf atom, and 2 Cl adsorbed. Molecules' shapes and spins were searched with the learned potential OrbMol-v2. DFT relaxed the lowest one or few of each, and its own lowest is given. A lower form may exist."}, "known_errors": ["This sort of step hasn't been checked against measurements on surfaces.", "A search with twice the effort and another seed led DFT to a form of one of the changed surfaces over 0.1 eV lower in 11 of 46 repeated cases (by up to 1.33 eV). Those repeats were made without any deeper search. On halides, slabs with 1.5 to 2.1 times the atoms changed 12 cases' energies by 0.076 eV on average (2.1% of their mean size), and by at most 0.22. VASP, on the same structures and where it found the same total moments, changed 26 cases' energies by 0.035 eV on average (1.3% of their mean size), and by at most 0.18. A finer k-mesh changed 24 cases' energies by 0.007 eV on average (0.2% of their mean size), and by at most 0.08.", "With two or more ligands on the atom, one search alone can miss a far lower form. ", "Molecules and crystals passed our check of the changes between like cases, against measured or tabulated enthalpies, which include the vibrations that these energies lack. r²SCAN+rVV10's mean errors, with their shares of the enthalpies' mean size, were 0.17 eV (5%) for 19 sublimations of halides, 0.10 eV (9%) for 13 gaseous dimers and adducts, 0.31 eV (33%) for 9 gas reactions that each exchange two to four F for Cl (half of it from InF₃ alone) and 0.33 eV (35%) for 4 reactions that form gaseous acetylacetonates. In the first two groups its values mostly lie above the enthalpies. On r²SCAN+rVV10's structures the four shares were 4, 8, 50 and 52% in HSE06-D3(BJ); 11, 10, 39 and 46% in rev-vdW-DF2; 43, 42, 41 and 53% in RPBE; 4, 5, 35 and 24% in ωB97M-V.", "Energies are electronic ones, extrapolated to no smearing, with no zero-point, thermal or entropy terms and no spin–orbit coupling. They hold for this slab and coverage, and the slab's size wasn't varied for this case.", "These are differences between minima. No barrier was calculated, nor any decomposition of the ligands, and each gas is the one written molecule, though some would condense or form larger ones.", "A conversion counts from the free reagent and the bare surface, so it includes the binding of all that stays. The merely adsorbed reagent may lie far lower, so a negative value doesn't show that the oxide is etched."], "values": [{"quantity": "energy of the conversion", "definition": "[the starting surface] + 2 BCl₃ → [the surface with 2 B in place of its Hf atom, and 2 Cl adsorbed] + HfCl₄", "eV": {"r²SCAN+rVV10": -4.74, "HSE06-D3(BJ)": -4.79, "rev-vdW-DF2": -4.25, "RPBE": -3.22, "ωB97M-V": -4.85}, "agreement": "The 4 methods with dispersion agree on the sign, and span 0.60 eV, or 13% of r²SCAN+rVV10's value. RPBE, without dispersion, has the same sign as r²SCAN+rVV10."}], "notes": ["In the converted surface, 1 of the surface's own O has changed site. That state's energy includes this, on which the methods can differ much."], "states": {"about": "All of these are r²SCAN+rVV10's, unless a key names another method. An atom's number is its place in the cell, and a bonded neighbour is any atom within about 1.3 times the sum of the covalent radii. A slab's gap and edges are those of the whole thin slab at its k-points, surface states and underside included, so they aren't the material's own. Where a molecule has no bound empty level, its LUMO is a state of its box. The dipole is the whole cell's, and is positive where its positive end is on top. Numbers differ from state to state. Positions are those of the reacting atom, its ligands and their bonded neighbours, or of the atoms around a vacancy, with the vacuum along +z.", "each": [{"state": "the starting surface", "formula": "Hf₃₆O₇₂", "bonded_neighbours_Å": {"Hf99": "O106 1.97, O75 1.99, O96 2.11, O78 2.24, O102 2.26, O105 2.26"}, "bonds_that_tie_it_to_the_surface_Å": {"Hf99": [1.97, 1.99, 2.11, 2.24, 2.26, 2.26]}, "bader_charges_e": {"Hf99": 2.69}, "gap_eV": {"r²SCAN+rVV10": 4.56, "HSE06-D3(BJ)": 5.67}, "band_edges_from_the_vacuum_eV": {"r²SCAN+rVV10": {"highest_filled": -6.86, "lowest_empty": -2.3}, "HSE06-D3(BJ)": {"highest_filled": -7.54, "lowest_empty": -1.87}}, "dipole_e_Å": 0.0}, {"state": "BCl₃", "formula": "BCl₃", "bonded_neighbours_Å": {"B1": "Cl4 1.74, Cl3 1.74, Cl2 1.74"}, "bader_charges_e": {"B1": 2.12, "Cl4": -0.71}}, {"state": "the surface with 2 B in place of its Hf atom, and 2 Cl adsorbed", "formula": "Hf₃₅B₂O₇₂Cl₂", "other_starts_relaxed_by_dft_lie_higher_by_eV": [0.0, 0.0, 0.23, 0.31], "bonded_neighbours_Å": {"B108": "O105 1.45, O101 1.46, O75 1.49, O78 1.54", "B109": "O105 1.33, O96 1.39, O104 1.40, Hf93 2.58"}, "bonds_that_tie_it_to_the_surface_Å": {"B108": [1.45, 1.46, 1.49, 1.54], "B109": [1.33, 1.39, 1.4]}, "ligands'_bonds_to_metal_atoms_Å": ["Cl: Cl110–Hf89 2.45", "Cl: Cl111–Hf88 2.53, Cl111–Hf98 2.98"], "bader_charges_e": {"B108": 2.44, "B109": 2.43, "Cl110": -0.69, "Cl111": -0.7, "sum over the ligands": -1.39}, "gap_eV": {"r²SCAN+rVV10": 4.51, "HSE06-D3(BJ)": 5.57}, "band_edges_from_the_vacuum_eV": {"r²SCAN+rVV10": {"highest_filled": -7.41, "lowest_empty": -2.9}, "HSE06-D3(BJ)": {"highest_filled": -8.05, "lowest_empty": -2.48}}, "dipole_e_Å": -0.4}, {"state": "HfCl₄", "formula": "HfCl₄", "bonded_neighbours_Å": {"Hf1": "Cl5 2.30, Cl4 2.30, Cl2 2.30, Cl3 2.30"}, "bader_charges_e": {"Hf1": 2.39, "Cl2": -0.6, "Cl3": -0.6, "Cl4": -0.6, "Cl5": -0.6}, "homo_lumo_gap_eV": {"r²SCAN+rVV10": 5.88, "HSE06-D3(BJ)": 6.82}}]}, "run_times": ["r²SCAN+rVV10 relaxation in our DFT code, with the learned potential PET-MAD choosing the steps, 6 runs (108 to 111 atoms): 40 to 93 s each on 16 vCPUs (AMD EPYC).", "r²SCAN+rVV10 single point in our DFT code, with a search for lower electronic states, 6 runs (108 to 111 atoms): 88 to 138 s each on 16 vCPUs (AMD EPYC).", "search for low forms with the learned potential PET-MAD and D3(BJ), 3 runs (111 atoms): 1,664 to 2,570 s each on 16 vCPUs (AMD EPYC, Intel Xeon).", "search for low forms with the learned potential PET-MAD and D3(BJ), 2 runs (108 to 111 atoms): 1,807 to 2,414 s each on 32 vCPUs (AMD EPYC).", "rev-vdW-DF2 single point in our DFT code, with a search for lower electronic states, 2 runs (108 to 111 atoms): 42 to 58 s each on 16 vCPUs (AMD EPYC).", "RPBE single point in our DFT code, with a search for lower electronic states, 2 runs (108 to 111 atoms): 43 to 49 s each on 16 vCPUs (AMD EPYC).", "HSE06-D3(BJ) single point in our DFT code, with a search for lower electronic states, 2 runs (108 to 111 atoms): 19 to 22 s each on one H200.", "ωB97M-V single point in our DFT code, with a search for lower electronic states, 2 runs (108 to 111 atoms): 45 to 55 s each on one H200.", "search for a molecule's low forms with the learned potential OrbMol-v2, 2 runs (4 to 5 atoms): 9 to 10 s each on 8 vCPUs (AMD EPYC, Intel Xeon).", "r²SCAN+rVV10 relaxation of a molecule in our DFT code, with the learned potential OrbMol-v2 choosing the steps, 2 runs (4 to 5 atoms): 14 to 17 s each on 16 vCPUs (AMD EPYC).", "r²SCAN+rVV10 single point of a molecule in our DFT code, with a search for lower electronic states, 2 runs (4 to 5 atoms): 34 to 41 s each on 8 vCPUs (AMD EPYC).", "rev-vdW-DF2 single point of a molecule in our DFT code, with a search for lower electronic states, 2 runs (4 to 5 atoms): 20 to 23 s each on 8 vCPUs (AMD EPYC).", "RPBE single point of a molecule in our DFT code, with a search for lower electronic states, 2 runs (4 to 5 atoms): 12 to 15 s each on 8 vCPUs (AMD EPYC).", "HSE06-D3(BJ) single point of a molecule in our DFT code, with a search for lower electronic states (4 atoms): 23 s on 8 vCPUs (AMD EPYC).", "ωB97M-V single point of a molecule in our DFT code, with a search for lower electronic states (4 atoms): 93 s on 8 vCPUs (AMD EPYC).", "HSE06-D3(BJ) single point of a molecule in our DFT code, with a search for lower electronic states (5 atoms): 12 s on one H100.", "ωB97M-V single point of a molecule in our DFT code, with a search for lower electronic states (5 atoms): 16 s on one H200."]}